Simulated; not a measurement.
{"conductor": "Ta (bcc)", "boundary": "Σ25 (710)[001] symmetric tilt boundary", "disorientation_deg": 16.3, "series": ["The resistance of grain boundaries in Ta (bcc): symmetric tilt about [001]", "The resistance of the Σ25 (710)[001] symmetric tilt boundary in cubic conductors"], "method": "Landauer transmission at zero bias between two semi-infinite perfect crystals, from plane-wave PAW DFT in our DFT code, in r²SCAN, PBEsol, LAK (the meta-GGA of Lebeda, Aschebrock and Kümmel) and PBEsol+SOC (with spin–orbit coupling), all on one structure. The junction's potential comes from a slab of 117 atoms, with about 15 Å or more of each crystal, k-points that span 38 Å or more, a Gaussian smearing of 0.1 eV and no search for lower electronic states. Each crystal's potential comes from a bulk run of its own. The plane waves fade out smoothly around 330 eV in r²SCAN, 300 eV in PBEsol, 570 eV in LAK and 300 eV in PBEsol+SOC. The conductance per area, G, is averaged over the electrons' energies at 300 K, with the atoms at rest, and is summed over 347 inequivalent k-points in r²SCAN, which the program refined. With G₁ and G₂ the perfect crystals' ballistic conductances, the specific resistance is 1/G − (1/G₁ + 1/G₂)/2, a formula that takes the arriving electrons' directions to be randomised. 1 fΩ m² is 10⁻¹⁵ Ω m². In r²SCAN, PBEsol, LAK and PBEsol+SOC we left out the program's second self-consistent run, at 300 K and on refined k-points.", "structure_found_by": "The clean boundary is flat, ordered and at 0 K. 4,767 trials on interatomic potentials, ranked by the learned potential PET-MAD, proposed its forms. r²SCAN relaxed the best in a periodic bicrystal, whose boundaries are about 12 Å apart, and this is the lowest that ended soundly, or the simplest that ties with it. It was then set between two perfect crystals at r²SCAN's lattice, which were held at the offset of that bicrystal's grains, and r²SCAN relaxed the 25 Å between them again, in a slab with about 7 Å or more of each.", "tests": "On 15 ordered grain boundaries in 11 conductors, 25 Å of each crystal in the slab changed the resistance by at most 0.5%. Relaxing a region about 10 Å thicker around each of those boundaries changed its resistance by at most 2%. As a second code, SIESTA with TBtrans repeated 200 of our smaller ordered boundaries in PBEsol, on the same structures and by the same formula. Of those, 95 had a guest, and 183 were drawn at random. It gave no result on 2 more. Our DFT code's whole resistance differed from SIESTA's by a median 1.3%, and by at most 20%.", "lab_check": "This method missed its lab check. As a share of what measured polycrystals show for each boundary crossed, which is itself uncertain by up to twofold, the median resistance of clean coincidence boundaries was about 90% in Al, 20% in Cu and 20% in Ni. Against less certain measurements it was about 50% in Au and 80% in Mo. Aluminium's coherent twin resisted 9 times as much as in its one measurement, in each of two programs. Earlier studies by this method missed too, as real boundaries in bulk metals resisted more than the calculated ones.", "results": {"r²SCAN": {"specific_resistance_fOhm_m2": 0.461, "conductance_per_fOhm_m2": 0.9759, "perfect_crystal's_ballistic_conductance_per_fOhm_m2": 1.77, "percent_of_channels_reflected": 45.0, "program's_estimate_of_the_k_sum's_error_in_the_conductance_percent": 0.8}, "PBEsol": {"specific_resistance_fOhm_m2": 0.429, "conductance_per_fOhm_m2": 1.021, "perfect_crystal's_ballistic_conductance_per_fOhm_m2": 1.82, "percent_of_channels_reflected": 43.8, "program's_estimate_of_the_k_sum's_error_in_the_conductance_percent": 0.8}, "LAK": {"specific_resistance_fOhm_m2": 0.49, "conductance_per_fOhm_m2": 0.9257, "perfect_crystal's_ballistic_conductance_per_fOhm_m2": 1.69, "percent_of_channels_reflected": 45.3, "program's_estimate_of_the_k_sum's_error_in_the_conductance_percent": 0.7}, "PBEsol+SOC": {"specific_resistance_fOhm_m2": 0.436, "conductance_per_fOhm_m2": 1.011, "perfect_crystal's_ballistic_conductance_per_fOhm_m2": 1.81, "percent_of_channels_reflected": 44.1, "program's_estimate_of_the_k_sum's_error_in_the_conductance_percent": 0.9}}, "range_across_methods_as_percent_of_their_mean": 13.4, "resistivity_that_one_such_boundary_across_a_line_every_10_nm_would_add_uOhm_cm": {"r²SCAN": 4.61, "PBEsol": 4.29, "LAK": 4.9, "PBEsol+SOC": 4.36}, "copper_calculated_likewise": {"boundary": "Σ5 (210)[001] symmetric tilt boundary", "specific_resistance_fOhm_m2": {"r²SCAN": 0.142, "PBEsol": 0.14, "LAK": 0.146}, "this_boundary's_over_that": {"r²SCAN": 3.2, "PBEsol": 3.1, "LAK": 3.4}}, "the_boundary": {"about": "In r²SCAN, for the clean boundary in the periodic bicrystal. A bond joins atoms within 3.99 Å. An atom is disturbed if its neighbours lie, as a root mean square, over a tenth of the shortest bond from their places in either grain.", "lattice_constants_A": [3.305, 3.305, 3.305], "energy_J_m2": 1.182, "excess_volume_A3_per_A2": 0.15, "repeat's_area_A2": 38.6, "the_boundary's_plane_is": "a mirror", "disturbed_atoms_per_nm2": 18.1, "net_bonds_missing_per_nm2": 7.8, "shortest_distances_A": {"bicrystal": {"Ta–Ta": 2.63}, "bulk": {"Ta–Ta": 2.86}}}, "its_electrons": {"method": "r²SCAN", "percent_reflected_at_0.15_eV_below_the_Fermi_level_at_it_and_0.15_eV_above": [46, 45, 44], "least_and_most_Bader_charge_e": {"between_the_crystals": {"Ta": [-0.21, 0.19]}, "in_the_lower_crystal": {"Ta": -0.01}}}, "structure": {"repeat_in_the_plane_A": [[3.3048, 0.0, 0.0], [-1.6524, 11.6843, 0.0]], "lower_crystal": {"fills_the_heights_below_A": -0.159, "vectors_A": [[3.3048, 0.0, 0.0], [1.6524, 11.6843, 0.0], [0.0, -3.2716, 0.4674]], "atoms_A": [["Ta", 0.0, 0.0, 6.15]]}, "atoms_between_A": [["Ta", 1.652, 7.478, 0.067], ["Ta", 1.652, 4.207, 0.534], ["Ta", 1.652, 0.929, 1.01], ["Ta", 0.0, 9.338, 1.478], ["Ta", 0.0, 6.072, 1.932], ["Ta", 0.0, 2.8, 2.402], ["Ta", 1.652, 11.205, 2.885], ["Ta", 1.652, 7.929, 3.347], ["Ta", 1.652, 4.669, 3.811], ["Ta", 1.652, 1.4, 4.275], ["Ta", 0.0, 9.785, 4.753], ["Ta", 0.0, 6.533, 5.23], ["Ta", 0.0, 3.291, 5.675], ["Ta", 0.0, -0.028, 6.136], ["Ta", 1.652, 8.367, 6.641], ["Ta", 1.652, 5.163, 7.115], ["Ta", 1.652, 1.91, 7.499], ["Ta", 0.0, 10.22, 8.005], ["Ta", 0.0, 6.964, 8.584], ["Ta", 0.0, 3.85, 8.982], ["Ta", 0.0, 0.489, 9.264], ["Ta", 1.652, 8.695, 9.944], ["Ta", 1.652, 5.706, 10.63], ["Ta", 1.652, 2.414, 10.676], ["Ta", 0.0, 10.591, 10.981], ["Ta", 0.0, 7.502, 12.3], ["Ta", 0.0, 4.135, 12.3], ["Ta", 0.0, 0.834, 12.3], ["Ta", 0.0, 10.591, 13.619], ["Ta", 1.652, 2.414, 13.924], ["Ta", 1.652, 5.706, 13.97], ["Ta", 1.652, 8.695, 14.656], ["Ta", 0.0, 0.489, 15.337], ["Ta", 0.0, 3.85, 15.618], ["Ta", 0.0, 6.964, 16.016], ["Ta", 0.0, 10.22, 16.595], ["Ta", 1.652, 1.91, 17.102], ["Ta", 1.652, 5.163, 17.486], ["Ta", 1.652, 8.367, 17.959], ["Ta", 0.0, -0.028, 18.464], ["Ta", 0.0, 3.291, 18.925], ["Ta", 0.0, 6.533, 19.371], ["Ta", 0.0, 9.785, 19.847], ["Ta", 1.652, 1.4, 20.326], ["Ta", 1.652, 4.669, 20.789], ["Ta", 1.652, 7.929, 21.253], ["Ta", 1.652, 11.205, 21.716], ["Ta", 0.0, 2.8, 22.199], ["Ta", 0.0, 6.072, 22.668], ["Ta", 0.0, 9.338, 23.123], ["Ta", 1.652, 0.929, 23.591], ["Ta", 1.652, 4.207, 24.066], ["Ta", 1.652, 7.478, 24.533]], "upper_crystal": {"fills_the_heights_above_A": 24.76, "vectors_A": [[-3.3048, 0.0, 0.0], [-1.6524, -11.6843, 0.0], [0.0, 3.2716, 0.4674]], "atoms_A": [["Ta", 0.0, 0.0, 18.45]]}}, "run_times": ["r²SCAN relaxation between two leads, in our DFT code (83 atoms): 14 s on one H100.", "r²SCAN transmission in our DFT code (117 atoms): 82 s on one H100.", "PBEsol transmission in our DFT code (117 atoms): 64 s on one H100.", "LAK transmission in our DFT code (117 atoms): 91 s on one H100.", "PBEsol+SOC transmission in our DFT code (117 atoms): 403 s on one H100."]}